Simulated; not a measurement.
{"formula": "C11H11CdNO5", "space_group": "P-1", "property": "refractive index and optical absorption", "method": {"name": "r²SCAN+rVV10 by independent particles, moved to HSE06's gap, without excitons, local fields, phonons or spin–orbit coupling", "program": "dft", "known_error": "In our tests on 54 crystals with direct gaps over 1.2 eV, it missed the refractive index measured below the gap by 3% on average, while Abbe numbers were about a quarter too high, and absorption near the edge was often only half the measured."}, "notes": ["Local fields, which are strong in a molecule or a molecular ion, would lower the index most along its bonds, and can halve the birefringence, though they hardly changed a carbonate's.", "The remaining notes are on the crystal's structure and ground state.", "The gap in r²SCAN+rVV10 is typically 20 to 30% too narrow, by our tests."], "values": {"refractive_index_at_long_wavelengths": 1.7, "electronic_permittivity": 2.89, "refractive_index_at_589_nm": 1.74, "refractive_index_at_589_nm_by_polarisation": {"at 47° from a": 1.61, "at 11° from b": 1.74, "at 43° from a": 1.84}, "birefringence_at_long_wavelengths": 0.203, "birefringence_at_589_nm": 0.231, "abbe_number": 25, "onset_of_direct_absorption_at_1_per_μm_eV": 4.57, "onset_above_band_gap_eV": 0.13, "onset_of_direct_absorption_at_10_per_μm_eV": 4.74, "direct_absorption_at_589_nm_per_μm": 0, "efficiency_of_an_ideal_solar_cell_0.5_μm_thick_by_direct_absorption_percent": 0.0}, "structure": {"cell": {"a": 7.324, "b": 9.652, "c": 9.787, "alpha": 117.9, "beta": 103.78, "gamma": 91.53}, "sites": [["N", "2i", 0.1779, 0.1643, 0.154], ["H", "2i", -0.0084, 0.0247, 0.19], ["H", "2i", 0.0334, 0.7711, 0.7286], ["H", "2i", 0.055, 0.3548, 0.1647], ["H", "2i", 0.1632, 0.169, 0.3671], ["H", "2i", 0.2409, 0.2085, 0.7417], ["H", "2i", 0.2434, 0.9377, 0.0154], ["H", "2i", 0.3437, 0.9902, 0.528], ["H", "2i", 0.3171, 0.7142, 0.6254], ["H", "2i", 0.4077, 0.1037, 0.0603], ["H", "2i", 0.398, 0.0512, 0.2116], ["H", "2i", 0.4384, 0.6909, 0.3988], ["Cd", "2i", 0.2616, 0.5327, 0.0171], ["C", "2i", 0.0579, 0.8762, 0.3802], ["C", "2i", 0.0682, 0.146, 0.2516], ["C", "2i", 0.1221, 0.7488, 0.2501], ["C", "2i", 0.1358, 0.1178, 0.6359], ["C", "2i", 0.1587, 0.2799, 0.1167], ["C", "2i", 0.1932, 0.9945, 0.5165], ["C", "2i", 0.3152, 0.0579, 0.1068], ["C", "2i", 0.3695, 0.5313, 0.7678], ["C", "2i", 0.3967, 0.6205, 0.5695], ["C", "2i", 0.4332, 0.5135, 0.6273], ["C", "2i", 0.4638, 0.6076, 0.4437], ["O", "2i", 0.0326, 0.6074, 0.1752], ["O", "2i", 0.2498, 0.3033, 0.0348], ["O", "2i", 0.2682, 0.7843, 0.2188], ["O", "2i", 0.2658, 0.6313, 0.8258], ["O", "2i", 0.4249, 0.4398, 0.8261]], "relaxed_in": "r²SCAN+rVV10", "starting_structure": "a measured one from the Crystallography Open Database"}, "ground_state": {"method": "r²SCAN+rVV10", "program": "dft", "energy_above_hull_meV_per_atom": 157, "magnetic_order": "none"}, "notes_on_the_results": {"notes": ["Every transition is moved up by 0.92 eV, which makes the least direct gap 4.48 eV, as in HSE06. The band gap in HSE06 is 4.44 eV, and without phonons nothing is absorbed between the two.", "The transition across r²SCAN+rVV10's least direct gap, at Γ, is weak: its Kane energy 2|p|²/m is 0.02 eV, as a mean over polarisations. The first transition at that point whose mean Kane energy is 1 eV or more lies 0.60 eV higher.", "Some polarisation reaches 1 per μm at 4.48 eV, and at 4.76 eV all of them do, a spread of 0.27 eV. The first polarisation lies at 19° from c and the last at 43° from a, 77° apart. In between, the strongest absorption falls back to 0.59 per μm, at 4.55 eV.", "Up to 11 eV, the mean ε₂, smoothed, has 5 peaks, of which the lowest in energy and the most prominent are 3.4 at 5.1 eV, 4.6 at 6.4 eV, 1.4 at 7.7 eV and 1.3 at 9.0 eV.", "The onsets share the error of HSE06's gap. In our tests on crystals other than halides to which it gave 4 to 6 eV, HSE06 missed 14 measured band gaps by 0.4 eV on average, nearly always too narrow, and 28 edges of absorption by as much, either way."]}, "run_times": {"this_property": ["HSE06 single point with band energies (58 atoms, 12 k-points, bands at 8 k-points): 81 s on 16 vCPUs (AMD EPYC).", "r²SCAN+rVV10 single point with independent-particle optics, 2 runs (58 atoms, 36 k-points): 44 s (1 k-point for the optics, 88 empty bands) and 12 min (141 empty bands) on 16 vCPUs (AMD EPYC).", "Together these used 3.6 vCPU-hours."]}}